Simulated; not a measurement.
{"formula": "Y3Rh8Bi", "space_group": "R3m", "property": "optical response and colour of a metal", "method": {"name": "r²SCAN", "program": "dft", "known_error": "In our tests on 21 metals, its reflectance near 633 nm missed the measured one by 4 percentage points in the median, but by 19 to 28 in copper, TiN and AuAl₂, and in an earlier test by 38 in VN."}, "notes": ["The spectrum is that of independent particles, without local fields or spin–orbit coupling. The free electrons' damping isn't calculated, but taken as 0.1 eV. The transitions between bands are smeared by 0.1 eV, and their lifetimes, which would smooth peaks and dips, are left out.", "A reflectance is a flat surface's at normal incidence, and the colour is that of its mirror reflection in daylight. They and ε are means over polarisations. The film is free-standing and has that mean ε, and the sunlight is AM1.5G. The sphere is far smaller than the wavelength, and a value for a range is a mean over photon energy.", "The lowest plasmon is taken as the first energy at which ε₁ rises through zero with an ε₂ under 2, or under 5 if that zero is sharp. The strongest peak of energy loss can lie far higher. Over 8 eV ε₁ often grazes zero, so the plasmon can be many eV wide, and another zero could have counted. Its energy hasn't been tested against measurement."], "structure": {"cell": {"a": 5.308, "c": 25.952}, "sites": [["Y", "3a", 0, 0, 0], ["Y", "3a", 0, 0, 0.1272], ["Y", "3a", 0, 0, 0.5068], ["Rh", "3a", 0, 0, 0.3149], ["Rh", "3a", 0, 0, 0.8151], ["Rh", "9b", 0.1666, 0.8334, 0.3991], ["Rh", "9b", 0.1676, 0.8324, 0.8979], ["Bi", "3a", 0, 0, 0.6307]], "relaxed_in": "r²SCAN", "starting_structure": "a calculated one from the Alexandria database"}, "values": {"unscreened_plasma_energy_of_free_electrons_eV": 3.09, "polarisation_of_plasmon_and_onset": "none, as they are those of the mean ε", "lowest_plasmon_eV": 10.25, "interband_onset_eV": null, "reflectance_percent": {"450 nm": 55, "550 nm": 62, "633 nm": 65, "650 nm": 66}, "permittivity_at_633_nm": {"ε1": -9.5, "ε2": 24}, "interband_ε2": {"0.5 eV": 108, "0.75 eV": 81, "1 eV": 55, "1.25 eV": 56, "1.5 eV": 49, "2 eV": 24, "3 eV": 17, "5 eV": 8.1}, "plasmonic_quality_−ε1/ε2_at_633_nm": 0.39, "colour_CIELAB": {"L*": 83, "a*": 1, "b*": 6, "C*": 6}, "sunlight_absorbed_by_an_opaque_piece_percent": 34, "daylight_through_a_10_nm_film_percent": 19, "width_of_hyperbolic_range_eV": 0.0, "absorption_of_a_small_sphere_in_water_um2_per_um3": {"400 to 700 nm": 13, "700 to 1350 nm": 2.9}, "mean_interband_ε2_from_800_to_2500_nm": 67}, "ground_state": {"method": "r²SCAN", "program": "dft", "energy_above_hull_meV_per_atom": 29, "magnetic_order": "none"}, "notes_on_the_results": {"notes": ["The mean ε₁ first rises through zero at 0.28 eV, but with an ε₂ of 179 that is too damped to count as a plasmon. The lowest zero that is sharp, or has little loss, is the plasmon at 10.25 eV.", "The mean ε₂ of the transitions between bands is already over 1 at 0.3 eV, the lowest energy that is looked at, so no onset is given. A clear window, in which it stays under 1 just above the plasmon, is looked for only where the plasmon lies under 5 eV.", "The absorption of a small sphere of it in water has no strong, clear peak between 0.5 and 5 eV, but rises to 66 μm² per μm³ by 5 eV. The sphere's plasmon needs ε₁ near −3.5 and a small ε₂.", "From 0.3 eV, the lowest energy that is looked at, to 0.67 eV, ε₁ is negative for one polarisation and positive for another, and that is the widest of several such stretches. But to count as hyperbolic it has to be larger in size than ε₂ in both, and no such range is 0.05 eV wide. Within that stretch it comes nearest at 0.61 eV, where ε is 8.1 + 106i across c and −7.5 + 97i along c."]}, "run_times": {"this_property": ["r²SCAN single point with independent-particle optics (12 atoms, 256 k-points, 211 bands, k·p interpolation between the k-points): 2.1 min on 4 vCPUs (AMD EPYC)."]}}